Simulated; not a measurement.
{"series": "The ions of Si(dmp)X3, in the gas", "what_changes": "the ligand X", "about": "These values are gathered from the members' own records, and the series may have further members that aren't given here. A pair of members is compared in the methods that have both. The methods disagree on it if two put it in opposite orders, each by more than any stated margin, and it's otherwise too close to tell if one is within that margin. Signs are counted likewise. A percentage is null where the mean size is within the margin. Agreement between methods doesn't show that they're right.", "quantities": [{"quantity": "the vertical ionisation energy, in eV", "methods_and_checks": ["Single points in PySCF, in a triple-zeta basis with diffuse functions (quadruple zeta for CCSD(T)), on ωB97X-D3(BJ) structures, with a shared spin–orbit shift and, unless the value is vertical, zero-point energy. A member may never have been made. The check that follows covers only the members that are marked as within it. On 58 measured vertical ionisation energies of main-group molecules (all closed-shell, and mostly halides, hydrides and organics), ωB97M-V is off by a mean of 0.14 eV (1.3%), which passes the limit of 3% that was set beforehand, as do its trends."], "members": [{"member": "SiH3(dmp) (X = H)", "ωB97M-V": 8.42, "PBE0-D3(BJ)": 8.17, "r²SCAN-D4": 8.02, "B2GP-PLYP-D3(BJ)": 8.4, "CCSD(T)": 8.5}, {"member": "SiMe3(dmp) (X = Me)", "ωB97M-V": 8.19, "PBE0-D3(BJ)": 8.0, "r²SCAN-D4": 7.83, "B2GP-PLYP-D3(BJ)": 8.17}, {"member": "SiF3(dmp) (X = F)", "ωB97M-V": 9.9, "PBE0-D3(BJ)": 9.64, "r²SCAN-D4": 9.41, "B2GP-PLYP-D3(BJ)": 9.93}, {"member": "SiCl3(dmp) (X = Cl)", "ωB97M-V": 8.62, "PBE0-D3(BJ)": 8.42, "r²SCAN-D4": 8.29, "B2GP-PLYP-D3(BJ)": 8.6}, {"member": "Si(OMe)3(dmp) (X = OMe, methoxo)", "ωB97M-V": 8.05, "PBE0-D3(BJ)": 7.82, "r²SCAN-D4": 7.62, "B2GP-PLYP-D3(BJ)": 8.02}], "agreement": {"margin": 0.05, "all methods": {"on_each_member's_sign": {"agree": 5, "disagree": 0}, "on_each_pair's_order": {"agree": 10, "disagree": 0}}, "PBE0-D3(BJ) against ωB97M-V": {"on_each_member's_sign": {"agree": 5, "disagree": 0}, "on_each_pair's_order": {"agree": 10, "disagree": 0}, "mean_difference": -0.226, "mean_absolute_difference_as_percent_of_the_mean_size": 2.6, "mean_absolute_difference_in_changes_between_members_as_percent_of_their_mean_size": 4.6}, "r²SCAN-D4 against ωB97M-V": {"on_each_member's_sign": {"agree": 5, "disagree": 0}, "on_each_pair's_order": {"agree": 10, "disagree": 0}, "mean_difference": -0.402, "mean_absolute_difference_as_percent_of_the_mean_size": 4.7, "mean_absolute_difference_in_changes_between_members_as_percent_of_their_mean_size": 9.4}, "B2GP-PLYP-D3(BJ) against ωB97M-V": {"on_each_member's_sign": {"agree": 5, "disagree": 0}, "on_each_pair's_order": {"agree": 10, "disagree": 0}, "mean_difference": -0.012, "mean_absolute_difference_as_percent_of_the_mean_size": 0.3, "mean_absolute_difference_in_changes_between_members_as_percent_of_their_mean_size": 2.9}}}, {"quantity": "the adiabatic ionisation energy, in eV", "methods_and_checks": ["Single points in PySCF, in a triple-zeta basis with diffuse functions (quadruple zeta for CCSD(T)), on ωB97X-D3(BJ) structures, with a shared spin–orbit shift and, unless the value is vertical, zero-point energy. A member may never have been made. Each ion has the lowest form that any start reached. Other isomers weren't searched for, and may lie lower. The check that follows covers only the members that are marked as within it. On 34 measured adiabatic ionisation energies of main-group molecules (mostly small hydrides, halides and alkyls, and none of Ga, In, Sn or Zn), ωB97M-V is off by a mean of 0.16 eV (1.6%), which passes the limit of 3% that was set beforehand, as do its trends."], "members": [{"member": "SiH3(dmp) (X = H)", "ωB97M-V": 7.63, "PBE0-D3(BJ)": 7.44, "r²SCAN-D4": 7.32, "B2GP-PLYP-D3(BJ)": 7.58, "CCSD(T)": 7.69}, {"member": "SiMe3(dmp) (X = Me)", "note": "SiMe3(dmp)⁺ has 1 stretched or broken Si–C bond (4.99 Å) and 1 new Si–N contact at a bonding distance (1.91 Å). So this value isn't comparable with an intact ion's.", "ωB97M-V": 7.25, "PBE0-D3(BJ)": 7.18, "r²SCAN-D4": 7.09, "B2GP-PLYP-D3(BJ)": 7.17}, {"member": "SiF3(dmp) (X = F)", "note": "SiF3(dmp)⁺ has 1 stretched or broken Si–N bond (3.45 Å). So this value isn't comparable with an intact ion's.", "ωB97M-V": 7.91, "PBE0-D3(BJ)": 7.71, "r²SCAN-D4": 7.62, "B2GP-PLYP-D3(BJ)": 7.85}, {"member": "SiCl3(dmp) (X = Cl)", "ωB97M-V": 7.74, "PBE0-D3(BJ)": 7.54, "r²SCAN-D4": 7.45, "B2GP-PLYP-D3(BJ)": 7.71}, {"member": "Si(OMe)3(dmp) (X = OMe, methoxo)", "ωB97M-V": 7.19, "PBE0-D3(BJ)": 7.0, "r²SCAN-D4": 6.91, "B2GP-PLYP-D3(BJ)": 7.13}], "agreement": {"margin": 0.05, "all methods": {"on_each_member's_sign": {"agree": 5, "disagree": 0}, "on_each_pair's_order": {"agree": 9, "disagree": 0, "too_close_to_tell": 1}}, "PBE0-D3(BJ) against ωB97M-V": {"on_each_member's_sign": {"agree": 5, "disagree": 0}, "on_each_pair's_order": {"agree": 10, "disagree": 0}, "mean_difference": -0.17, "mean_absolute_difference_as_percent_of_the_mean_size": 2.3, "mean_absolute_difference_in_changes_between_members_as_percent_of_their_mean_size": 14.0}, "r²SCAN-D4 against ωB97M-V": {"on_each_member's_sign": {"agree": 5, "disagree": 0}, "on_each_pair's_order": {"agree": 10, "disagree": 0}, "mean_difference": -0.266, "mean_absolute_difference_as_percent_of_the_mean_size": 3.5, "mean_absolute_difference_in_changes_between_members_as_percent_of_their_mean_size": 16.1}, "B2GP-PLYP-D3(BJ) against ωB97M-V": {"on_each_member's_sign": {"agree": 5, "disagree": 0}, "on_each_pair's_order": {"agree": 9, "disagree": 0, "too_close_to_tell": 1}, "mean_difference": -0.056, "mean_absolute_difference_as_percent_of_the_mean_size": 0.7, "mean_absolute_difference_in_changes_between_members_as_percent_of_their_mean_size": 5.7}}}, {"quantity": "the peak of the total cross section for ionisation by electrons, in Å²", "methods_and_checks": ["The binary-encounter-Bethe (BEB) model, on PySCF's Hartree–Fock orbitals with its threshold moved to DFT's ionisation energy, or on G₀W₀'s levels from ωB97X-D3(BJ). Both have core potentials beyond Ne. On 13 measured peak cross sections of main-group molecules (etchants, CO2 and halides of Si, Ga, Ge and Sn), BEB on Hartree–Fock's levels is off by a mean of 1.54 Å² (20.6%), and it misses the limits that were set beforehand (20% in values, 50% in their differences, and 85% of those with the right sign). On those 13, BEB on G₀W₀'s levels is off by 22.7%, and misses the limits too. On 7 more (alcohols, oxides of nitrogen and C2H2), which are too few to judge, the two are off by 12.5% and 20.6%, or 16.1% and 19.5% with a rough value for SiMe4."], "members": [{"member": "SiH3(dmp) (X = H)", "BEB on Hartree–Fock's levels": 19.7, "BEB on G₀W₀'s levels": 21.8}, {"member": "SiMe3(dmp) (X = Me)", "BEB on Hartree–Fock's levels": 27.4, "BEB on G₀W₀'s levels": 30.7}, {"member": "SiF3(dmp) (X = F)", "BEB on Hartree–Fock's levels": 18.9, "BEB on G₀W₀'s levels": 21.5}, {"member": "SiCl3(dmp) (X = Cl)", "BEB on Hartree–Fock's levels": 26.6, "BEB on G₀W₀'s levels": 30.0}, {"member": "Si(OMe)3(dmp) (X = OMe, methoxo)", "BEB on Hartree–Fock's levels": 30.6, "BEB on G₀W₀'s levels": 35.1}], "agreement": {"BEB on G₀W₀'s levels against BEB on Hartree–Fock's levels": {"on_each_member's_sign": {"agree": 5, "disagree": 0}, "on_each_pair's_order": {"agree": 10, "disagree": 0}, "mean_difference": 3.18, "mean_absolute_difference_as_percent_of_the_mean_size": 12.9, "mean_absolute_difference_in_changes_between_members_as_percent_of_their_mean_size": 18.0}}}, {"quantity": "the mean static electronic polarisability, in Å³", "methods_and_checks": ["ωB97M-V without its VV10 term, in PySCF, with all electrons in x2c-TZVPPall and diffuse functions. The polarisability is the electronic part alone, from the dipole in small static fields. The check that follows covers only the members that are marked as within it. On 16 measured polarisabilities (of hydrides, halides, three metallocenes and OsO4), ωB97M-V is off by a mean of 0.31 Å³ (3.6%), which passes the limit of 6% that was set beforehand, as do its trends."], "members": [{"member": "SiH3(dmp) (X = H)", "ωB97M-V": 15.1}, {"member": "SiMe3(dmp) (X = Me)", "ωB97M-V": 20.5}, {"member": "SiF3(dmp) (X = F)", "ωB97M-V": 13.5}, {"member": "SiCl3(dmp) (X = Cl)", "ωB97M-V": 20.0}, {"member": "Si(OMe)3(dmp) (X = OMe, methoxo)", "ωB97M-V": 21.2}]}]}